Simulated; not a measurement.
{"formula": "Ag8SiS6", "space_group": "Pna2_1", "property": "refractive index and optical absorption", "method": {"name": "r²SCAN by independent particles, moved to HSE06's gap, without excitons, local fields, phonons or spin–orbit coupling", "program": "dft", "known_error": "In our tests on 54 crystals with direct gaps over 1.2 eV, it missed the refractive index measured below the gap by 3% on average, while Abbe numbers were about a quarter too high, and absorption near the edge was often only half the measured."}, "notes": ["The onsets share the error of HSE06's gap. In our tests on 80 compounds of Cu or Ag, HSE06 missed the measured gap by 0.35 eV on average, and was usually too narrow.", "The remaining notes are on the crystal's structure and ground state.", "r²SCAN puts Cu's and Ag's filled d levels too high, so such a compound's gap is typically 0.6 to 1.1 eV too narrow, and can close."], "caution": "Some of these results are doubtful; see the notes after them.", "structure": {"cell": {"a": 15.084, "b": 7.463, "c": 10.571}, "sites": [["Ag", "4a", 0.0125, 0.0155, 0], ["Ag", "4a", 0.0611, 0.2333, 0.2249], ["Ag", "4a", 0.0684, 0.5717, 0.9063], ["Ag", "4a", 0.0888, 0.607, 0.5813], ["Ag", "4a", 0.1325, 0.2682, 0.7569], ["Ag", "4a", 0.2243, 1.0028, 0.9708], ["Ag", "4a", 0.2308, 0.8765, 0.5767], ["Ag", "4a", 0.2404, 0.6299, 0.7915], ["Si", "4a", 0.1233, 0.732, 0.2378], ["S", "4a", 0.0075, 0.7275, 0.1214], ["S", "4a", 0.1137, 0.8259, 0.7559], ["S", "4a", 0.1214, 0.502, 0.3589], ["S", "4a", 0.1204, 0.269, -0.0058], ["S", "4a", 0.1275, 0.9642, 0.3579], ["S", "4a", 0.236, 0.728, 0.1166]], "relaxed_in": "r²SCAN", "starting_structure": "a measured one from the Crystallography Open Database"}, "values": {"refractive_index_at_long_wavelengths": 2.69, "electronic_permittivity": 7.23, "refractive_index_at_589_nm": 3.01, "refractive_index_at_589_nm_by_polarisation": {"along a": 3.03, "along b": 3.02, "along c": 2.99}, "birefringence_at_long_wavelengths": 0.042, "birefringence_at_589_nm": 0.04, "abbe_number": null, "onset_of_direct_absorption_at_1_per_μm_eV": 1.83, "onset_above_band_gap_eV": 0.16, "onset_of_direct_absorption_at_10_per_μm_eV": 2.87, "direct_absorption_at_589_nm_per_μm": 3.9, "efficiency_of_an_ideal_solar_cell_0.5_μm_thick_by_direct_absorption_percent": 24.2}, "ground_state": {"method": "r²SCAN", "program": "dft", "energy_above_hull_meV_per_atom": 0, "magnetic_order": "none"}, "notes_on_the_results": {"notes": ["Every transition is moved up by 0.59 eV, which makes the least direct gap 1.67 eV, as in HSE06. That is also its band gap.", "The transition across r²SCAN's least direct gap, at Γ, is weak: its Kane energy 2|p|²/m is 0.30 eV, as a mean over polarisations (0.90 along a, 0.00 along b and 0.00 along c). The first transition at that point whose mean Kane energy is 1 eV or more lies 0.20 eV higher.", "Some polarisation reaches 1 per μm at 1.80 eV, and at 1.93 eV all of them do, a spread of 0.13 eV. By axis, it is first reached at 1.81 eV along a, 1.93 eV along b and 1.80 eV along c.", "Up to 9 eV, the mean ε₂, smoothed by 0.1 eV, has a peak of 8.1 at 6.1 eV.", "Light of 589 nm lies above the direct gap, so the index there is the real part of a complex one, which we haven't tested and which can change fast with the wavelength. The mean index rises by 0.0277 from 656 to 486 nm, for an Abbe number of 72.6, which doesn't count, since the crystal absorbs at or near those wavelengths.", "Sunlight (AM1.5G) offers 23.4 mA/cm² above the band gap of 1.67 eV, of which a film 500 nm thick on a mirror, with no reflection at its front, absorbs 19.2. With only the radiative loss of a perfect absorber with that gap, a film's efficiency would be 24.2%.", "The remaining notes are on the crystal's structure and ground state.", "The crystal's relaxation moved far from the starting structure."]}, "run_times": {"this_property": ["HSE06 single point with band energies (60 atoms, 4 k-points, bands at 1 k-point): 97 s on 32 vCPUs (AMD EPYC).", "r²SCAN single point with independent-particle optics, 2 runs (60 atoms, 16 k-points): 2.2 min (1 k-point for the optics, 82 empty bands) and 39 min (228 empty bands, k·p interpolation between the k-points) on 16 vCPUs.", "Together these used 12 vCPU-hours."]}}